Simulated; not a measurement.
{"formula": "K2CoV2O7", "space_group": "P-42_1m", "property": "phonon spectrum", "method": {"name": "harmonic phonons by finite displacements in r²SCAN+U", "program": "The DFT code for the forces and phonopy 4.13 for the interpolation, with our own scripts for the force constants and sums", "known_error": "In our tests of r²SCAN on magnetic insulators, mostly with a U, the highest optical frequency at Γ, without any longitudinal shift, was typically 1% from the measured one and at worst 35% (17 crystals), and the entropy, which lacks the spins' part, up to 22% too low (4)."}, "notes": ["The force constants are from frozen waves at 6 distinct wavevectors, on a superlattice that is at least 11 Å across.", "The LO–TO splitting is from Born charges and ε∞ found by perturbation theory with PBEsol+U, on the crystal as relaxed in PBEsol+U, with a U of 3.32 eV on Co and 2.4 eV on V, so the longitudinal modes and the highest frequency are less sure than the rest.", "The optical frequencies at Γ are without the shift of the longitudinal modes.", "The sums over the modes are given whether or not the crystal survives to each temperature, and leave out anharmonicity, thermal expansion and the spins' part.", "An instability between the calculated wavevectors could be missed, as could a weak one to a uniform strain.", "The Debye temperature is that of a Debye spectrum with the same mean frequency, and can lie far from the usual one, which rests on the sound waves.", "The dispersion's lines are in the reciprocal axes of the conventional cell, and run from Γ up to the wave that doubles the primitive cell. A point with * is interpolated, which is least sure for the lowest branches, and can make a real mode imaginary. At ζ = 0 the longitudinal modes have their shift for that direction.", "The remaining notes are on the crystal's structure and ground state.", "In our tests on oxides, the gap in r²SCAN with a U missed measured ones by 0.5 eV on average, and was about as often too wide as too narrow.", "r²SCAN+U can choose the wrong magnetic order, or give one to a crystal that really has none."], "caution": "The crystal's structure or ground state is in some doubt; see the notes after the results.", "values": {"has_imaginary_modes": false, "highest_frequency_cm-1": 983, "optical_frequencies_at_gamma_cm-1": [59, 59, 60, 79, 87, 87, 93, 100, 103, 103, 109, 109, 111, 111, 114, 121, 128, 128, 135, 150, 153, 153, 169, 175, 175, 183, 195, 196, 222, 222, 225, 232, 246, 246, 265, 292, 292, 315, 321, 340, 340, 345, 357, 369, 369, 403, 403, 434, 434, 462, 475, 480, 480, 521, 531, 760, 760, 810, 815, 815, 870, 871, 871, 871, 913, 924, 924, 935, 936], "highest_longitudinal_frequency_at_gamma_cm-1": 981, "frequencies_at_zone_boundary_cm-1": {"X": [40, 40, 52, 52, 73, 73, 81, 81, 81, 81, 96, 96, 105, 105, 110, 110, 114, 114, 119, 119, 135, 135, 155, 155, 165, 165, 184, 184, 188, 188, 197, 197, 225, 225, 244, 244, 253, 253, 286, 286, 324, 324, 344, 344, 359, 359, 365, 365, 414, 414, 421, 421, 472, 472, 482, 482, 526, 526, 773, 773, 812, 812, 866, 866, 874, 874, 910, 910, 928, 928, 935, 935], "Z": [48, 48, 65, 65, 67, 68, 72, 83, 83, 84, 88, 88, 89, 89, 93, 106, 106, 113, 113, 118, 139, 141, 148, 148, 157, 165, 178, 178, 182, 190, 193, 220, 220, 233, 234, 248, 248, 262, 296, 296, 315, 320, 339, 339, 353, 360, 366, 366, 402, 410, 435, 435, 457, 472, 472, 478, 525, 526, 755, 755, 814, 814, 820, 866, 866, 868, 872, 899, 940, 940, 954, 983], "A": [54, 54, 62, 62, 64, 64, 79, 79, 86, 86, 91, 91, 91, 91, 101, 101, 111, 111, 124, 124, 130, 130, 148, 148, 170, 170, 176, 176, 178, 178, 196, 196, 227, 227, 242, 242, 272, 272, 276, 276, 327, 327, 341, 341, 356, 356, 365, 365, 413, 413, 431, 431, 457, 457, 473, 473, 526, 526, 772, 772, 811, 811, 858, 858, 870, 870, 884, 884, 947, 947, 960, 960], "R": [56, 56, 65, 65, 72, 72, 74, 74, 82, 82, 87, 87, 92, 92, 103, 103, 110, 110, 121, 121, 135, 135, 143, 143, 170, 170, 175, 175, 182, 182, 196, 196, 226, 226, 247, 247, 252, 252, 289, 289, 325, 325, 346, 346, 358, 358, 362, 362, 418, 418, 423, 423, 466, 466, 469, 469, 524, 524, 765, 765, 815, 815, 856, 856, 870, 870, 881, 881, 943, 943, 966, 966], "M": [59, 59, 63, 63, 65, 65, 72, 72, 86, 86, 86, 86, 104, 104, 113, 113, 113, 113, 126, 126, 129, 129, 144, 144, 176, 176, 178, 178, 184, 184, 199, 199, 227, 227, 240, 240, 273, 273, 278, 278, 325, 325, 341, 341, 351, 351, 368, 368, 408, 408, 430, 430, 465, 465, 489, 489, 529, 529, 773, 773, 811, 811, 865, 865, 870, 870, 910, 910, 930, 930, 934, 934]}, "dispersion_cm-1": {"(ζ, 0, 0)": {"ζ = 0": [0, 0, 0, 59, 59, 60, 79, 87, 91, 93, 101, 103, 103, 109, 109, 111, 111, 114, 121, 128, 135, 136, 150, 153, 153, 169, 175, 181, 183, 195, 196, 222, 224, 225, 232, 246, 247, 265, 292, 299, 315, 321, 340, 345, 348, 357, 369, 370, 403, 403, 434, 439, 462, 475, 480, 480, 521, 531, 760, 786, 810, 815, 868, 870, 871, 871, 905, 913, 924, 927, 935, 936], "ζ = 1/4*": [23, 29, 46, 54, 61, 63, 83, 85, 86, 92, 92, 97, 104, 105, 106, 114, 115, 116, 119, 123, 133, 143, 148, 151, 163, 164, 180, 181, 184, 194, 202, 212, 212, 233, 235, 243, 250, 263, 290, 290, 320, 324, 341, 345, 354, 356, 367, 369, 406, 408, 427, 434, 467, 475, 481, 481, 523, 530, 764, 782, 810, 814, 866, 868, 873, 873, 907, 912, 926, 928, 935, 935], "ζ = 1/2": [40, 40, 52, 52, 73, 73, 81, 81, 81, 81, 96, 96, 105, 105, 110, 110, 114, 114, 119, 119, 135, 135, 155, 155, 165, 165, 184, 184, 188, 188, 197, 197, 225, 225, 244, 244, 253, 253, 286, 286, 324, 324, 344, 344, 359, 359, 365, 365, 414, 414, 421, 421, 472, 472, 482, 482, 526, 526, 773, 773, 812, 812, 866, 866, 874, 874, 910, 910, 928, 928, 935, 935]}, "(ζ, ζ, 0)": {"ζ = 0": [0, 0, 0, 59, 59, 60, 79, 87, 91, 93, 101, 103, 103, 109, 109, 111, 111, 114, 121, 128, 135, 136, 150, 153, 153, 169, 175, 181, 183, 195, 196, 222, 224, 225, 232, 246, 247, 265, 292, 299, 315, 321, 340, 345, 348, 357, 369, 370, 403, 403, 434, 439, 462, 475, 480, 480, 521, 531, 760, 786, 810, 815, 868, 870, 871, 871, 905, 913, 924, 927, 935, 936], "ζ = 1/4*": [33, 36, 54, 61, 63, 66, 79, 80, 86, 89, 94, 95, 100, 101, 108, 112, 115, 120, 121, 128, 130, 140, 147, 153, 158, 170, 176, 182, 187, 192, 194, 212, 215, 233, 240, 243, 249, 270, 283, 291, 322, 323, 341, 344, 352, 358, 364, 369, 405, 415, 420, 432, 466, 474, 482, 486, 524, 530, 767, 780, 810, 814, 864, 868, 872, 874, 908, 911, 928, 928, 934, 935], "ζ = 1/2": [59, 59, 63, 63, 65, 65, 72, 72, 86, 86, 86, 86, 104, 104, 113, 113, 113, 113, 126, 126, 129, 129, 144, 144, 176, 176, 178, 178, 184, 184, 199, 199, 227, 227, 240, 240, 273, 273, 278, 278, 325, 325, 341, 341, 351, 351, 368, 368, 408, 408, 430, 430, 465, 465, 489, 489, 529, 529, 773, 773, 811, 811, 865, 865, 870, 870, 910, 910, 930, 930, 934, 934]}, "(0, 0, ζ)": {"ζ = 0": [0, 0, 0, 59, 59, 60, 79, 87, 87, 93, 101, 103, 103, 109, 109, 111, 111, 121, 127, 128, 128, 135, 153, 153, 153, 175, 175, 176, 183, 195, 219, 222, 222, 225, 232, 246, 246, 265, 292, 292, 315, 321, 340, 340, 345, 357, 369, 369, 403, 403, 434, 434, 468, 475, 480, 480, 521, 533, 760, 760, 810, 815, 815, 871, 871, 871, 876, 913, 924, 924, 936, 981], "ζ = 1/4*": [32, 32, 56, 61, 66, 66, 77, 79, 79, 90, 95, 95, 95, 100, 100, 110, 110, 116, 121, 121, 127, 144, 150, 150, 155, 168, 177, 177, 183, 194, 206, 221, 221, 230, 233, 247, 247, 263, 294, 294, 315, 321, 339, 339, 348, 359, 368, 368, 402, 408, 434, 434, 462, 476, 476, 477, 522, 530, 758, 758, 814, 814, 815, 869, 869, 870, 874, 906, 932, 932, 945, 982], "ζ = 1/2": [48, 48, 65, 65, 67, 68, 72, 83, 83, 84, 88, 88, 89, 89, 93, 106, 106, 113, 113, 118, 139, 141, 148, 148, 157, 165, 178, 178, 182, 190, 193, 220, 220, 233, 234, 248, 248, 262, 296, 296, 315, 320, 339, 339, 353, 360, 366, 366, 402, 410, 435, 435, 457, 472, 472, 478, 525, 526, 755, 755, 814, 814, 820, 866, 866, 868, 872, 899, 940, 940, 954, 983]}}, "density_of_states": {"bin_width_cm-1": 50, "percent_of_modes": [2, 17, 14, 10, 8, 5, 6, 5, 6, 6, 3, 0, 0, 0, 0, 3, 3, 7, 5, 2]}, "mean_frequency_cm-1": 352, "mean_frequency_by_element_cm-1": {"K": 119, "Co": 204, "V": 411, "O": 423}, "debye_temperature_of_the_mean_frequency_K": 676, "widest_gap_cm-1": 222, "branch_groups": [{"branches": 40, "range_cm-1": [0, 299], "kinetic_energy_percent": {"O": 44, "K": 30, "V": 14, "Co": 12}}, {"branches": 2, "range_cm-1": [315, 327], "kinetic_energy_percent": {"O": 64, "V": 29}}, {"branches": 6, "range_cm-1": [339, 370], "kinetic_energy_percent": {"O": 82, "V": 17}}, {"branches": 4, "range_cm-1": [402, 439], "kinetic_energy_percent": {"O": 80, "Co": 15}}, {"branches": 4, "range_cm-1": [457, 489], "kinetic_energy_percent": {"O": 82}}, {"branches": 2, "range_cm-1": [521, 533], "kinetic_energy_percent": {"V": 53, "O": 47}}, {"branches": 2, "range_cm-1": [755, 786], "kinetic_energy_percent": {"O": 75, "V": 25}}, {"branches": 8, "range_cm-1": [810, 913], "kinetic_energy_percent": {"O": 77, "V": 23}}, {"branches": 4, "range_cm-1": [924, 983], "kinetic_energy_percent": {"O": 76, "V": 24}}], "zero_point_energy_meV_per_atom": 65.5, "vibrational_free_energy_meV_per_atom": {"50 K": 65, "100 K": 62, "200 K": 49, "298 K": 28, "600 K": -74, "1000 K": -263}, "vibrational_entropy_J_per_K_mol_atoms": {"50 K": 2.8, "100 K": 8.1, "200 K": 17.3, "298 K": 24.3, "600 K": 39.1, "1000 K": 51.2}, "isochoric_heat_capacity_J_per_K_mol_atoms": {"50 K": 5.2, "100 K": 10.4, "200 K": 16.0, "298 K": 19.1, "600 K": 22.9, "1000 K": 24.1}, "isochoric_specific_heat_at_298_K_J_per_g_K": 0.652, "mean_on_site_force_constant_N_per_m": {"K": 38, "Co": 205, "V": 804, "O": 247}, "rms_displacement_along_one_axis_at_298_K_Å": {"K": 0.15, "Co": 0.109, "V": 0.1, "O": 0.136}, "rms_displacement_along_one_axis_at_0_K_Å": {"K": 0.066, "Co": 0.047, "V": 0.043, "O": 0.069}, "rms_displacement_by_axis_at_298_K_Å": {"K": {"c": 0.134, "perpendicular to c": 0.158}, "Co": {"c": 0.129, "perpendicular to c": 0.097}, "V": {"c": 0.105, "perpendicular to c": 0.096}, "O": {"c": 0.133, "perpendicular to c": 0.138}}}, "structure": {"cell": {"a": 8.454, "c": 5.577}, "sites": [["K", "4e", 0.1606, 0.6606, 0.4907], ["Co", "2a", 0, 0, 0], ["V", "4e", 0.3576, 0.8576, 0.0513], ["O", "2c", 0, 0.5, 0.8432], ["O", "4e", 0.3545, 0.8545, 0.756], ["O", "8f", 0.089, 0.1796, 0.8276]], "relaxed_in": "r²SCAN+U (U = 2.3 eV on Co and 1 eV on V)", "starting_structure": "a calculated one from the Materials Project"}, "ground_state": {"method": "r²SCAN+U", "program": "dft", "energy_above_hull_meV_per_atom": 0, "magnetic_order": "ferromagnetic", "kind_of_order_is_decided_in_this_method": false}, "notes_on_the_results": {"notes": ["The zone's boundary is listed only where a wave doubles the cell. The softest mode there has 40% of its kinetic energy on O, 24% on V, 21% on K and 15% on Co. O moves furthest.", "The forces are those of its calculated ferromagnetic order at 0 K.", "The remaining notes are on the crystal's structure and ground state.", "The magnetic order is undecided, since the lowest states are too close to rank with confidence."]}, "run_times": {"this_property": ["r²SCAN+U single point (24 atoms, 64 k-points, spin-polarised): 59 s on 4 vCPUs (AMD EPYC).", "r²SCAN+U single point, 92 runs (spin-polarised): from 35 s (24 atoms, 64 k-points) to 1.9 min (48 atoms, 32 k-points) on 16 vCPUs (AMD EPYC), summing to 2.0 h.", "PBEsol+U single point, 4 runs (24 atoms, spin-polarised): from 12 s (16 k-points, light settings) to 19 s (24 k-points) on 4 vCPUs (AMD EPYC), summing to 64 s.", "PBEsol+U single point (24 atoms, 175 k-points, spin-polarised): 23 s on 16 vCPUs (AMD EPYC).", "PBEsol+U search for the lowest filling of the orbitals, 2 runs (24 atoms, 8 k-points, spin-polarised, light settings): 14 to 59 s each on 4 vCPUs (AMD EPYC).", "PBEsol+U relaxation (24 atoms, 24 k-points, spin-polarised, 6 steps): 18 s on 16 vCPUs (AMD EPYC).", "PBEsol+U single point with band energies, 2 runs (24 atoms, 175 k-points, spin-polarised): 29 s (bands at 26 k-points) and 43 s (bands at 58 k-points) on 16 vCPUs (AMD EPYC).", "PBEsol+U DFPT permittivity and Born charges with their ground state (24 atoms, 54 k-points, further k-points of its own for the field's response, spin-polarised): 72 s on 16 vCPUs (AMD EPYC).", "phonopy, phonon spectrum and thermal properties from given force constants (24 atoms): 4 s on 4 vCPUs (AMD EPYC).", "phonopy, phonon density of states from given force constants (24 atoms): 2 s on 4 vCPUs (AMD EPYC).", "phonopy, phonon dispersion from given force constants (24 atoms): 2 s on 4 vCPUs (AMD EPYC).", "Together these used 32 vCPU-hours."]}}